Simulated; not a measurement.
{"formula": "NiCu3", "space_group": "Cmmm", "property": "surface energy and work function", "of": {"face": "(0 1 0)", "terminations": ["2 Cu, with NiCu at 1.75 Å beneath it as cut", "NiCu, with 2 Cu at 1.75 Å beneath it as cut"]}, "method": {"name": "r²SCAN on a slab", "program": "dft", "known_error": "In our r²SCAN tests, work functions were 0.2 eV too low on average and up to 0.7 (37 faces of 16 crystals), and five elements' mean surface energies within 21% of measurement; compounds' are untested."}, "notes": ["The slab has no spin, so any moment that Ni would take up at the face is left out.", "The surface stress is rough: in our test on one face of a metal, it went from 0.8 to 1.9 N/m with the mesh and the thickness.", "The cut breaks 31.5 Cu–Cu (2.50 Å) and 31.5 Ni–Cu (2.50 Å) bonds per nm², for the two new faces together.", "The slab's two sides differ, so its energy and stress are their means, and any pair of numbers is in the order of the terminations.", "The slab is bare and stoichiometric. A learned potential (PET-OMat) chose its cut and starting positions, from which r²SCAN relaxed it, with its middle held. A reconstruction may have been missed, and no other thickness was tried."], "values": {"mean_surface_energy_J_per_m2": 2.01, "work_function_eV": [4.6, 4.82], "mean_tensile_surface_stress_averaged_over_directions_N_per_m": 2.2, "outer_atoms_move_out_from_slab_middle_A": [{"Cu": -0.04}, {"Cu": 0.02, "Ni": -0.07}]}, "structure": {"cell": {"a": 5.038, "b": 7.007, "c": 2.521}, "sites": [["Ni", "2a", 0, 0, 0], ["Cu", "2b", 0.5, 0, 0], ["Cu", "4f", 0.25, 0.25, 0.5]], "relaxed_in": "r²SCAN", "starting_structure": "a calculated one from the Alexandria database", "slab": {"atoms": 16, "thickness_A": 14.0, "surface_cell": {"a": 2.52, "b": 5.04, "gamma": 90.0}}}, "ground_state": {"method": "r²SCAN", "program": "dft", "energy_above_hull_meV_per_atom": 24, "magnetic_order": "none"}, "run_times": {"this_property": ["The learned potential PET-OMat, first guess at the structure, which DFT may not use (4 atoms): 7 s on 4 vCPUs (AMD EPYC).", "The learned potential PET-OMat, screening and relaxations of candidate slabs, 4 runs (at most 112 atoms): from 23 s (1 face) to 78 s (12 faces) on 16 vCPUs, summing to 2.6 min.", "r²SCAN relaxation in a fixed cell, 4 runs (cell with vacuum): from 29 s (24 atoms, 81 k-points, 4 steps) to 80 s (48 atoms, 48 k-points, 5 steps) on 16 vCPUs (Intel Xeon), summing to 2.9 min.", "r²SCAN single point, 5 runs: from 25 s (8 atoms, 2,288 k-points) to 81 s (48 atoms, 88 k-points, cell with vacuum) on 16 vCPUs (Intel Xeon), summing to 4.5 min.", "r²SCAN single point, 3 runs (4 atoms): from 31 s (4,394 k-points) to 75 s (4,598 k-points) on 4 vCPUs (Intel Xeon), summing to 2.6 min.", "Together these used 2.8 vCPU-hours.", "These runs were for 4 cuts of its faces together."]}}